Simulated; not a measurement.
{"formula": "C6H2CaO4S", "space_group": "Pbcm", "property": "band gap under pressure", "method": {"name": "r²SCAN+rVV10, from cells of slightly less and more volume with the shape and atoms relaxed, at 0 K", "program": "dft", "known_error": "In our tests of r²SCAN on nine mostly stiff crystals without moments, the gap's dE/d ln V was on average 1.0 eV from the measured one and its dE/dP 7 meV per GPa, though a soft crystal's error per GPa can be many times that."}, "notes": ["The remaining notes are on the crystal's structure and ground state.", "The gap in r²SCAN+rVV10 is typically 20 to 30% too narrow, by our tests."], "structure": {"cell": {"a": 5.333, "b": 6.816, "c": 18.079}, "sites": [["Ca", "4c", 0.1562, 0.25, 0], ["H", "8e", 0.1058, 0.5265, 0.1768], ["C", "8e", 0.0479, 0.5219, 0.7112], ["C", "8e", 0.2679, 0.5951, 0.6822], ["C", "8e", 0.3366, 0.6124, 0.6036], ["O", "8e", 0.1686, 0.5641, 0.5562], ["O", "8e", 0.4482, 0.1712, 0.5877], ["S", "4d", 0.4725, 0.8332, 0.25]], "relaxed_in": "r²SCAN+rVV10", "starting_structure": "a measured one from the Crystallography Open Database"}, "values": {"gap_slope_with_pressure_meV_per_GPa": -51.6, "gap_slope_with_log_volume_eV": 2.33, "least_direct_gap_slope_with_log_volume_eV": 1.78, "hydrostatic_bulk_modulus_GPa": 45.2}, "ground_state": {"method": "r²SCAN+rVV10", "program": "dft", "energy_above_hull_meV_per_atom": 182, "band_gap_eV": 2.98, "magnetic_order": "none"}, "notes_on_the_results": {"notes": ["With 2% less and more volume (steps of 0.02 in ln V), and the shape and atoms relaxed, the pressure changes by +0.95 and −0.86 GPa, which is a bulk modulus of 45.2 GPa. Each 1% of volume changes a by 0.26%, b by 0.71% and c by 0.03%.", "The r²SCAN+rVV10 gap changes by −48 meV when squeezed and by +46 meV when stretched, so dE/d ln V is 2.33 eV and dE/dP is −51.6 meV per GPa.", "The least direct gap changes by −36 meV when squeezed and by +36 meV when stretched, so its dE/d ln V is 1.78 eV and its dE/dP is −39.5 meV per GPa."]}, "run_times": {"this_property": ["r²SCAN+rVV10 relaxation in a fixed cell, 6 runs (56 atoms, 60 k-points): from 43 s (5 steps) to 80 s (9 steps) on 16 vCPUs, summing to 6.2 min.", "r²SCAN+rVV10 single point with band energies, 3 runs (56 atoms, 16 k-points): from 16 s (bands at 27 k-points) to 24 s (bands at 41 k-points) on 16 vCPUs, summing to 59 s.", "Together these used 1.9 vCPU-hours."]}}